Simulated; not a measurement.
{"formula": "Sr2Sn", "space_group": "Pnma", "property": "point defect", "of": {"defect": "Li on Sr's site", "site": ["Sr", "4c", 0.1544, 0.25, 0.5745]}, "method": {"name": "DD-RSH-CAM supercell at one k-point, with the atoms held where r²SCAN left them after a search in PBEsol, and corrected for its size", "program": "VASP 6.6.1, with our DFT code for the band gap and the permittivities, and pydefect 0.10.1 for the correction", "known_error": "Four deep acceptors' levels were 0.4 to 1.2 eV deeper than measured."}, "notes": ["Those differ slightly, which adds to the error of any difference between the runs, and can by itself fail a check.", "Only the nearest neighbours are listed, so longer bonds may be left out.", "A shallow level's depth isn't the hybrid's own, since the model takes its mass and permittivity from the study in r²SCAN."], "caution": "Some of these results are doubtful; see the notes after them.", "structure": {"cell": {"a": 8.462, "b": 5.377, "c": 10.102}, "sites": [["Sr", "4c", 0.0205, 0.25, 0.1793], ["Sr", "4c", 0.1544, 0.25, 0.5745], ["Sn", "4c", 0.2518, 0.25, 0.8941]], "relaxed_in": "r²SCAN", "starting_structure": "a measured one from the Crystallography Open Database"}, "values": {"host_band_gap_eV": 0.55, "stable_charges": [0, -1], "transition_levels": [{"charges": "0/-1", "above_valence_band_eV": 0.01, "below_conduction_band_eV": 0.54, "kind": "shallow acceptor"}]}, "ground_state": {"method": "r²SCAN", "program": "our DFT code", "energy_above_hull_meV_per_atom": 0, "magnetic_order": "none"}, "notes_on_the_results": {"notes": ["Charges from +1 to −1 were calculated, in a supercell of 48 atoms whose images lie 13.2 Å apart. There, at one mean-value k-point, away from Γ, VASP relaxed nine defect structures with PBEsol, and then, with r²SCAN, the best at each charge that the defect held. A relaxation stops, often at its first step in the second functional, once it is predicted to gain under 4 meV more in the first or 8 meV in the second, and that gain is counted. One that runs out of steps may have up to 50 meV left. The size correction (after Kumagai and Oba) uses a static permittivity of 21 to 25 by axis, from our DFT code's perturbation theory with r²SCAN. That functional gives this crystal a direct gap of only 0.52 eV, so the permittivity is a rough one, from a coarse k-mesh that avoids the points of high symmetry. Of two sites it is on the one that is lowest at a charge of −1, by 0.30 eV in PBEsol. Its other charges were started only there, and on another site its levels may differ.", "VASP then ran DD-RSH-CAM on two of the defect's structures and on the perfect cell, with the atoms held. Those are the states that were stable in r²SCAN or might become so, and the hybrid hasn't tested any other charge. The valence-band top is the perfect cell's highest level, moved by r²SCAN's step from its k-point to the true top, and the gap of 0.6 eV is DD-RSH-CAM's by our DFT code. These values leave out spin–orbit coupling, which narrows the ground state's gap by 0.02 eV. DD-RSH-CAM's share of exact exchange falls from 100% at short range to 8% at long range, which is the inverse of the crystal's electronic permittivity, and is half way between at 0.4 Å.", "As the Fermi level rises through the gap, the defect's charge goes from 0 to −1. (0/−1) is shallow: no deeper state of its hole was found, and a hydrogen-like model with a calculated band mass of 0.4 free-electron masses binds it by roughly 0.011 eV. No positive state was found to be stable in the gap.", "Counting from the valence-band top, the study from r²SCAN's energies, in HSE06's gap of 0.6 eV, has (0/−1) shallow, about 0.011 eV from the valence-band top by a hydrogen-like model.", "At a charge of −1, it has 4 Sn at 3.22 to 3.34 Å and 8 Sr at 3.74 to 3.93 Å, where Sr had 4 Sn at 3.33 to 3.42 Å and 7 Sr at 3.95 to 4.04 Å.", "In DD-RSH-CAM some of the charge is in a band at a charge of 0, so that state is left out.", "These further numbers aren't settled. A state at a charge of 0 isn't counted, since some of the charge is in a band. If it is counted, then by DD-RSH-CAM's own states, at 0 and −1, (0/−1) lies 0.17 eV above the valence-band top. The energy of so spread a hole depends on the cell. At its one k-point, the perfect crystal's highest filled level lies 0.09 eV below the valence-band top, and the hole gains up to 0.12 eV by exchange with itself.", "The remaining notes are on the crystal's structure and ground state.", "Learned potentials relaxed some other structures of this formula and put them higher, and DFT didn't calculate them, so one may still be lower.", "At its size, the gap in r²SCAN is typically 20 to 40% too narrow, by our tests, and can be under half the real one."]}, "run_times": {"this_property": ["Our DFT code, r²SCAN DFPT permittivity and Born charges with their ground state (12 atoms, 90 k-points, further k-points of its own for the field's response): 91 s on 16 vCPUs (AMD EPYC).", "Our DFT code, RPA@r²SCAN dielectric matrix at one q-point with its ground state (12 atoms, 2 k-points, 1,917 empty bands, 150 eV screening cutoff): 81 s on 16 vCPUs (AMD EPYC).", "Our DFT code, DD-RSH-CAM single point (12 atoms, 32 k-points): 80 s on 32 vCPUs (AMD EPYC).", "Our DFT code, DD-RSH-CAM's screened stand-in single point with band energies (12 atoms, 32 k-points, bands at 2 k-points): 1.7 min on 32 vCPUs (AMD EPYC).", "Our DFT code, r²SCAN single point, 2 runs (12 atoms): 14 s (24 k-points) and 25 s (90 k-points) on 4 vCPUs (Intel Xeon).", "Our DFT code, HSE06 single point with band energies (12 atoms, 32 k-points, bands at 2 k-points): 91 s on 32 vCPUs (AMD EPYC).", "Our DFT code, r²SCAN single point with band energies (12 atoms, 54 k-points, bands at 4 k-points): 20 s on 4 vCPUs (Intel Xeon).", "Our DFT code, r²SCAN DFPT permittivity and Born charges with their ground state (12 atoms, 24 k-points): 2.7 min on 16 vCPUs (AMD EPYC).", "Our DFT code, r²SCAN DFPT Γ-point phonons with their ground state (12 atoms, 24 k-points): 6.1 min on 16 vCPUs (AMD EPYC).", "pydefect, finite-size charge corrections, 9 runs: 2 to 3 s each on 4 vCPUs (AMD EPYC), summing to 22 s.", "Its runs, timed or not, include those on the perfect crystal, and the semilocal search for the defect's structures."]}}